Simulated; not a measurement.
{"formula": "C6H14N4O8S2", "space_group": "Cc", "property": "electric field gradients and quadrupole couplings", "method": {"name": "r²SCAN+rVV10", "program": "dft", "known_error": "In our tests on 74 crystals, 83 quadrupole couplings of various elements lay typically 10% from the measured ones, and within 25% four times in five, though small ones can be far off."}, "notes": ["The gradients are for atoms at rest. Vzz is the tensor's principal value of largest size. A coupling is the size of eQVzz/h, for the isotope's tabulated quadrupole moment Q (Stone, IAEA, INDC(NDS)-0833, 2021). A site's number counts its element's sites in the structure's order.", "Our tests had no ²H, and no ¹⁴N in a molecule. Where water or a CH₃, NH₃ or NH₄ group turns, a measured coupling is an average, and can be far smaller.", "The remaining notes are on the crystal's structure and ground state.", "In a crystal of molecules, the gap in r²SCAN+rVV10 was typically 35 to 45% narrower than by G₀W₀ in our tests."], "caution": "Some of these results are doubtful; see the notes after them.", "values": {"sites": {"C1": {"Vzz_1e21_V_per_m2": 2.44, "asymmetry": 0.94}, "C2": {"Vzz_1e21_V_per_m2": 2.48, "asymmetry": 0.15}, "C3": {"Vzz_1e21_V_per_m2": 2.76, "asymmetry": 0.74}, "C4": {"Vzz_1e21_V_per_m2": -2.75, "asymmetry": 0.63}, "C5": {"Vzz_1e21_V_per_m2": 1.71, "asymmetry": 0.27}, "C6": {"Vzz_1e21_V_per_m2": 2.73, "asymmetry": 0.62}, "H1": {"Vzz_1e21_V_per_m2": 3.4, "asymmetry": 0.17, "isotope": "2H", "quadrupole_coupling_size_MHz": 0.235, "highest_NQR_line_MHz": 0.186}, "H2": {"Vzz_1e21_V_per_m2": 2.7, "asymmetry": 0.1, "isotope": "2H", "quadrupole_coupling_size_MHz": 0.187, "highest_NQR_line_MHz": 0.145}, "H3": {"Vzz_1e21_V_per_m2": 2.12, "asymmetry": 0.05, "isotope": "2H", "quadrupole_coupling_size_MHz": 0.147, "highest_NQR_line_MHz": 0.112}, "H4": {"Vzz_1e21_V_per_m2": 2.28, "asymmetry": 0.09, "isotope": "2H", "quadrupole_coupling_size_MHz": 0.158, "highest_NQR_line_MHz": 0.122}, "H5": {"Vzz_1e21_V_per_m2": 2.8, "asymmetry": 0.01, "isotope": "2H", "quadrupole_coupling_size_MHz": 0.193, "highest_NQR_line_MHz": 0.145}, "H6": {"Vzz_1e21_V_per_m2": 3.24, "asymmetry": 0.19, "isotope": "2H", "quadrupole_coupling_size_MHz": 0.224, "highest_NQR_line_MHz": 0.179}, "H7": {"Vzz_1e21_V_per_m2": 2.64, "asymmetry": 0.08, "isotope": "2H", "quadrupole_coupling_size_MHz": 0.182, "highest_NQR_line_MHz": 0.14}, "H8": {"Vzz_1e21_V_per_m2": 1.37, "asymmetry": 0.27, "isotope": "2H", "quadrupole_coupling_size_MHz": 0.095, "highest_NQR_line_MHz": 0.077}, "H9": {"Vzz_1e21_V_per_m2": 2.84, "asymmetry": 0.08, "isotope": "2H", "quadrupole_coupling_size_MHz": 0.196, "highest_NQR_line_MHz": 0.151}, "H10": {"Vzz_1e21_V_per_m2": 2.57, "asymmetry": 0.08, "isotope": "2H", "quadrupole_coupling_size_MHz": 0.178, "highest_NQR_line_MHz": 0.137}, "H11": {"Vzz_1e21_V_per_m2": 2.36, "asymmetry": 0.05, "isotope": "2H", "quadrupole_coupling_size_MHz": 0.163, "highest_NQR_line_MHz": 0.124}, "H12": {"Vzz_1e21_V_per_m2": 2.82, "asymmetry": 0.1, "isotope": "2H", "quadrupole_coupling_size_MHz": 0.195, "highest_NQR_line_MHz": 0.151}, "H13": {"Vzz_1e21_V_per_m2": 2.46, "asymmetry": 0.05, "isotope": "2H", "quadrupole_coupling_size_MHz": 0.17, "highest_NQR_line_MHz": 0.13}, "H14": {"Vzz_1e21_V_per_m2": 2.25, "asymmetry": 0.06, "isotope": "2H", "quadrupole_coupling_size_MHz": 0.156, "highest_NQR_line_MHz": 0.119}, "O1": {"Vzz_1e21_V_per_m2": 13.0, "asymmetry": 0.13, "isotope": "17O", "quadrupole_coupling_size_MHz": 8.03, "highest_NQR_line_MHz": 2.4}, "O2": {"Vzz_1e21_V_per_m2": 13.0, "asymmetry": 0.05, "isotope": "17O", "quadrupole_coupling_size_MHz": 8.05, "highest_NQR_line_MHz": 2.41}, "O3": {"Vzz_1e21_V_per_m2": 13.7, "asymmetry": 0.26, "isotope": "17O", "quadrupole_coupling_size_MHz": 8.47, "highest_NQR_line_MHz": 2.51}, "O4": {"Vzz_1e21_V_per_m2": 12.8, "asymmetry": 0.09, "isotope": "17O", "quadrupole_coupling_size_MHz": 7.9, "highest_NQR_line_MHz": 2.37}, "O5": {"Vzz_1e21_V_per_m2": 13.3, "asymmetry": 0.05, "isotope": "17O", "quadrupole_coupling_size_MHz": 8.24, "highest_NQR_line_MHz": 2.47}, "O6": {"Vzz_1e21_V_per_m2": 14.3, "asymmetry": 0.66, "isotope": "17O", "quadrupole_coupling_size_MHz": 8.84, "highest_NQR_line_MHz": 2.47}, "O7": {"Vzz_1e21_V_per_m2": 13.0, "asymmetry": 0.21, "isotope": "17O", "quadrupole_coupling_size_MHz": 8.04, "highest_NQR_line_MHz": 2.39}, "O8": {"Vzz_1e21_V_per_m2": 13.2, "asymmetry": 0.2, "isotope": "17O", "quadrupole_coupling_size_MHz": 8.14, "highest_NQR_line_MHz": 2.42}, "N1": {"Vzz_1e21_V_per_m2": -7.82, "asymmetry": 0.41, "Vzz_axis": "at 73° to the line to its nearest atom, an H", "isotope": "14N", "quadrupole_coupling_size_MHz": 3.86, "highest_NQR_line_MHz": 3.3}, "N2": {"Vzz_1e21_V_per_m2": 3.17, "asymmetry": 0.33, "Vzz_axis": "towards a neighbouring C", "isotope": "14N", "quadrupole_coupling_size_MHz": 1.56, "highest_NQR_line_MHz": 1.3}, "N3": {"Vzz_1e21_V_per_m2": 2.7, "asymmetry": 0.39, "Vzz_axis": "towards a neighbouring C", "isotope": "14N", "quadrupole_coupling_size_MHz": 1.33, "highest_NQR_line_MHz": 1.13}, "N4": {"Vzz_1e21_V_per_m2": 3.11, "asymmetry": 0.14, "Vzz_axis": "towards a neighbouring C", "isotope": "14N", "quadrupole_coupling_size_MHz": 1.54, "highest_NQR_line_MHz": 1.21}, "S1": {"Vzz_1e21_V_per_m2": 4.78, "asymmetry": 0.45, "isotope": "33S", "quadrupole_coupling_size_MHz": 8.03, "highest_NQR_line_MHz": 4.14}, "S2": {"Vzz_1e21_V_per_m2": -0.95, "asymmetry": 0.58, "isotope": "33S", "quadrupole_coupling_size_MHz": 1.6, "highest_NQR_line_MHz": 0.844}}}, "structure": {"cell": {"a": 9.184, "b": 17.846, "c": 7.258, "beta": 104.81}, "sites": [["C", "4a", 0, 0.0293, 0], ["C", "4a", 0.0112, 0.1609, 0.916], ["C", "4a", 0.0783, 0.0918, 0.9582], ["C", "4a", 0.2828, 0.3898, 0.4643], ["C", "4a", 0.3501, 0.4594, 0.5046], ["C", "4a", 0.3618, 0.3295, 0.4177], ["H", "4a", -0.0028, 0.0822, 0.536], ["H", "4a", 0.0734, 0.2073, 0.8765], ["H", "4a", 0.0556, 0.37, 0.3367], ["H", "4a", 0.0894, 0.4319, 0.5188], ["H", "4a", 0.1167, 0.3398, 0.5662], ["H", "4a", 0.152, 0.0517, 0.4758], ["H", "4a", 0.1831, 0.2507, 0.3619], ["H", "4a", 0.2071, 0.3647, 0.9365], ["H", "4a", 0.2547, 0.0424, 0.8709], ["H", "4a", 0.2861, 0.133, 0.9483], ["H", "4a", 0.292, 0.0649, 0.1045], ["H", "4a", 0.285, 0.5054, 0.5391], ["H", "4a", 0.318, 0.2375, 0.2445], ["H", "4a", 0.3489, 0.2167, 0.4778], ["O", "4a", 0.005, 0.2074, 0.3478], ["O", "4a", 0.0357, 0.4828, 0.0905], ["O", "4a", 0.0588, 0.3871, 0.8571], ["O", "4a", 0.2368, 0.2622, 0.7273], ["O", "4a", 0.3162, 0.0622, 0.3516], ["O", "4a", 0.322, 0.3495, 0.989], ["O", "4a", 0.3776, 0.2169, 0.0355], ["O", "4a", 0.4434, 0.142, 0.6143], ["N", "4a", 0.0698, 0.0389, 0.542], ["N", "4a", 0.1268, 0.3817, 0.4721], ["N", "4a", 0.237, 0.0821, 0.9663], ["N", "4a", 0.2973, 0.2553, 0.3721], ["S", "4a", 0.3623, 0.2772, 0.8915], ["S", "4a", 0.4651, 0.0824, 0.4792]], "relaxed_in": "r²SCAN+rVV10", "starting_structure": "a measured one from the Crystallography Open Database"}, "ground_state": {"method": "r²SCAN+rVV10", "program": "dft", "energy_above_hull_meV_per_atom": 116, "magnetic_order": "none"}, "notes_on_the_results": {"notes": ["By Löwdin's projections, N1's p orbital along the axis of Vzz holds 1.70 electrons, and the two across it 1.28 each on average; N2's p orbital along the axis of Vzz holds 1.25 electrons, and the two across it 1.43 each on average; N4's p orbital along the axis of Vzz holds 1.25 electrons, and the two across it 1.42 each on average. These counts move charge from anions to cations, so they compare only between sites with like neighbours, and to about 0.03 electron. In our tests such counts followed large changes of a gradient, but not always those of about 10%.", "Where the asymmetry is near 1, Vzz's sign and axis say little."]}, "run_times": {"this_property": ["r²SCAN+rVV10 single point with electric field gradients (68 atoms, 80 k-points): 25 s on 16 vCPUs (AMD EPYC).", "r²SCAN+rVV10 single point (68 atoms, 80 k-points): 79 s on 16 vCPUs (Intel Xeon).", "Together these used 28 vCPU-minutes."]}}